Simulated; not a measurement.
{"formula": "Mn4(PO4)3", "space_group": "P-1", "property": "refractive index and optical absorption", "method": {"name": "r²SCAN+U by independent particles, moved to HSE06's gap, without excitons, local fields, phonons or spin–orbit coupling", "program": "dft", "known_error": "We have no test on magnets, and in our tests on 54 other crystals with direct gaps over 1.2 eV, it missed the refractive index measured below the gap by 3% on average."}, "notes": ["The onsets share the error of HSE06's gap. In our tests on 44 magnetic insulators of 3d metals, HSE06 missed the measured gap, mostly an edge of absorption, by 0.7 eV on average, and was usually too wide.", "The remaining notes are on the crystal's structure and ground state.", "In our tests on oxides, the gap in r²SCAN with a U missed measured ones by 0.5 eV on average, and was about as often too wide as too narrow.", "r²SCAN+U can choose the wrong magnetic order, or give one to a crystal that really has none."], "caution": "Some of these results are doubtful; see the notes after them.", "values": {"refractive_index_at_long_wavelengths": 1.77, "electronic_permittivity": 3.15, "refractive_index_at_589_nm": 1.86, "refractive_index_at_589_nm_by_polarisation": {"at 12° from c": 1.84, "at 44° from b": 1.73, "at 45° from a": 2.43}, "birefringence_at_long_wavelengths": 0.196, "birefringence_at_589_nm": 0.705, "abbe_number": null, "onset_of_direct_absorption_at_1_per_μm_eV": 2.0, "onset_above_band_gap_eV": 0.01, "onset_of_direct_absorption_at_10_per_μm_eV": 2.05, "direct_absorption_at_589_nm_per_μm": 14, "efficiency_of_an_ideal_solar_cell_0.5_μm_thick_by_direct_absorption_percent": 20.0}, "structure": {"cell": {"a": 7.646, "b": 8.147, "c": 9.602, "alpha": 109.64, "beta": 113.73, "gamma": 93.24}, "sites": [["Mn", "2i", 0.0301, 0.2991, 0.4531], ["Mn", "2i", 0.2682, 0.4145, 0.9186], ["Mn", "2i", 0.287, 0.0399, 0.9281], ["Mn", "2i", 0.3082, 0.1149, 0.2952], ["P", "2i", 0.0193, 0.757, 0.9418], ["P", "2i", 0.2932, 0.0366, 0.6021], ["P", "2i", 0.4061, 0.642, 0.752], ["O", "2i", 0.0744, 0.214, 0.2275], ["O", "2i", 0.0911, 0.5878, 0.9104], ["O", "2i", 0.1306, 0.241, -0.01], ["O", "2i", 0.1509, 0.8574, 0.5137], ["O", "2i", 0.1892, 0.5559, 0.6257], ["O", "2i", 0.1877, 0.9259, 0.0595], ["O", "2i", 0.2506, 0.1439, 0.4885], ["O", "2i", 0.2734, 0.1514, 0.7584], ["O", "2i", 0.4228, 0.8321, 0.8728], ["O", "2i", 0.4742, 0.5273, 0.8548], ["O", "2i", 0.4675, 0.3371, 0.3323], ["O", "2i", 0.4936, 0.9822, 0.3491]], "relaxed_in": "r²SCAN+U (U = 1.7 eV on Mn)", "starting_structure": "a calculated one from the Materials Project"}, "ground_state": {"method": "r²SCAN+U", "program": "dft", "energy_above_hull_meV_per_atom": 36, "magnetic_order": "antiferromagnetic"}, "notes_on_the_results": {"notes": ["Every transition is moved up by 1.24 eV, which makes the least direct gap 2.00 eV, as in HSE06. That is also its band gap, to within 0.02 eV.", "The transition across r²SCAN+U's least direct gap is forbidden or nearly so: its Kane energy 2|p|²/m is under 0.01 eV. No transition at that point up to 3.0 eV higher has a mean Kane energy of 1 eV. But absorption is strong just above that gap, so the transition across the least direct gap doesn't describe the edge.", "Some polarisation reaches 1 per μm at 2.00 eV, and at 2.23 eV all of them do, a spread of 0.24 eV. The first polarisation lies at 5° from c and the last at 46° from b, 90° apart.", "Up to 9 eV, the mean ε₂, smoothed by 0.1 eV, has peaks of 2.1 at 2.3 eV and 0.71 at 3.2 eV.", "Light of 589 nm lies above the direct gap, so the index there is the real part of a complex one, which we haven't tested and which can change fast with the wavelength. The mean index doesn't rise from 656 nm to 486, where it is 2.02 and 1.38, so it has no Abbe number.", "Sunlight (AM1.5G) offers 14.8 mA/cm² above the band gap of 1.99 eV, of which a film 500 nm thick on a mirror, with no reflection at its front, absorbs 12.9. With only the radiative loss of a perfect absorber with that gap, a film's efficiency would be 20.0%. That is as uncertain as the absorption near the edge.", "The shift exceeds the gap that it corrects, so the strength of the absorption near the edge is uncertain. Where that absorption is strong, the index is uncertain too, even at long wavelengths. In a magnet one shift for all transitions is crude, and those within an ion's own shell, which colour many such crystals, are missing.", "The remaining notes are on the crystal's structure and ground state.", "Another structure of this formula, one from the Materials Project in space group Cc, lies 23 meV per atom below the crystal."]}, "run_times": {"this_property": ["HSE06 single point with band energies (76 atoms, 6 k-points, bands at 1 k-point, spin-polarised): 71 s on 32 vCPUs (Intel Xeon).", "r²SCAN+U single point with independent-particle optics (76 atoms, 48 k-points, 592 bands, k·p interpolation between the k-points, spin-polarised): 8.1 min on 16 vCPUs (AMD EPYC).", "r²SCAN+U single point with independent-particle optics (76 atoms, 48 k-points, 1 k-point for the optics, 175 empty bands, spin-polarised): 14 min on 16 vCPUs (Intel Xeon).", "Together these used 6.4 vCPU-hours."]}}